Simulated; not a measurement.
{"material": "Pt(001) on SiO₂(101) (α-cristobalite structure)", "family": "metal films on oxides and halides", "design": {"metal": "Pt(001)", "substrate": "cristobalite-SiO2(101)"}, "interface": "Pt(001) on SiO₂(101) (α-cristobalite structure)", "metal_structure": "fcc", "model": "A clean film on a clean face, at 0 K. It is strained to a common cell with at least six of its atoms to a layer, and never to a smaller one or a multiple of that, even where the two lattices match, so it usually meets the face at many different sites. The work of adhesion is the work to part them, or twice the metal's surface energy if that is less. The contact angle follows from it by the Young–Dupré equation.", "method": "r²SCAN+rVV10 with PAW, in the DFT code. The learned potential PET-MAD searched for the face's reconstruction and the film's placing, and DFT relaxed the lowest that it found, with the ceramic's lower half held and the film's outer layers rigid. There is no dipole correction. The search had left different reconstructions on the slab's top and its underside, and the film was laid on each. The first is the top's, and the second is the underside's, copied to the top. The work is counted from the more stable interface, which is the second, to the lower of the two bare slabs and of the two free films. The structures, the distances and the work before the sides relax are that interface's. The ceramic's surface energy is that of a slab with the lower of those two reconstructions on both sides, by r²SCAN+rVV10, with its own PAW datasets and a smooth cutoff centred on 540 eV. The metal's surface energy is for the film's own strain, by r²SCAN+rVV10, with its own PAW datasets and a smooth cutoff centred on 570 eV. The crystal was strained in the plane as the film is, and its planes' spacing was relaxed. A slab of eight such planes, with one cell in the plane and so no room to reconstruct, was relaxed, and counted from that crystal. With no strain that method gives 2.49 J/m², against 2.50 at 450 eV in the DFT code. Each material's crystal and the ceramic's surface energy were calculated once beforehand, and aren't among this design's timed runs. The crystals are from the DFT code.", "check_against_measurements": {"summary": "The work of adhesion was compared with published wetting, mostly read at second hand (Harding 1970, Ogino 1973, Li 1992, Gladkikh 2015, and others). Nearly all is of liquid drops, whose works were divided by 0.78, the median ratio of the liquids' measured tensions to the calculated surface energies. On 46 pairs, changes were 0.73 J/m² off, against 0.84 for predicting none, but changes of substrate alone were no better than predicting none, and Fe, Co and Ni on silica came out about 1 J/m² too low. So the least change is supported only for a change of metal. A single contact angle, fitted to all pairs, does better, at 0.60. Pairs that reacted in the laboratory were left out, though some are allowed here, such as Ti on MgO. The angle was not scored, and the height and the barrier are unchecked. Three pairs that were found later, on Y₂O₃ and BaTiO₃, were missed by 0.4 to 0.6 J/m², and leave those figures nearly as they are. Only 16 of the listed crystals were compared, so the rest are unchecked, as are films of Sb, Bi and compounds.", "properties": {"work of adhesion": {"bar": "missed, with an error in a change of 0.73 J/m² where at most 0.45 was allowed, and 73% of signs right where 80% were needed", "least_change_taken_as_resolved": "0.8 J/m²"}}, "failed": {"a work of adhesion's change between two substrates": "an error in a change of 0.68 J/m², against a bar of 0.45 and 0.60 for predicting no change"}}, "caution": "Some of these results are doubtful; see the notes after them.", "work_of_adhesion_J_per_m2": null, "work_to_part_J_per_m2": null, "work_to_part_before_sides_relax_J_per_m2": null, "work_to_part_by_PET_MAD_J_per_m2": null, "given_back_as_sides_relax_J_per_m2": null, "contact_angle_degrees": null, "metal_surface_energy_J_per_m2": 2.56, "ceramic_surface_energy_mean_of_both_faces_J_per_m2": 0.78, "first_layer_above_highest_ceramic_atom_angstrom": null, "first_layer_to_nearest_ceramic_atom": null, "in_the_top_angstrom_of_a_cell_of_the_bare_face": "1 O, for the reconstruction under the film", "area_angstrom2": 122.5, "film_principal_strains": [0.0585, 0.001], "angle_as_laid_between_film_shortest_in_plane_bond_and_face_shortest_repeat_degrees": 0.0, "k_mesh": [3, 2, 1], "electron_barrier_with_HSE06_edges_eV": null, "ceramic_HSE06_gap_on_its_mesh_eV": 7.63, "barrier_range_over_the_middle_atoms_eV": null, "barrier_definition": "The bulk's HSE06 conduction edge, lined up on the electrostatic potential at the slab's middle atoms, less the slab's r²SCAN+rVV10 Fermi level. The range is the span of those atoms' line-ups. That span is between single sites of a thin, relaxed slab, and isn't the mean's error. In 173 test designs the innermost atoms alone moved the mean by at most about 0.25 eV.", "crystals": ["SiO₂ is indexed in P41212, with a = 4.897 Å, c = 6.746 Å, as DFT relaxed it. It started from the Crystallography Open Database's entry 9009686, which PET-MAD relaxed first."], "structure_relaxed_by_PET_MAD": {"cell_angstrom": [[-8.336, 0.0, 0.0], [0.0, -14.691, 0.0], [0.0, 0.0, 34.554]], "elements": ["O", "O", "O", "O", "O", "O", "Si", "Si", "Si", "O", "O", "O", "Si", "Si", "Si", "O", "O", "O", "O", "O", "O", "Si", "Si", "Si", "O", "O", "O", "Si", "Si", "Si", "O", "O", "O", "O", "O", "O", "O", "O", "O", "O", "O", "O", "Si", "Si", "Si", "O", "O", "O", "Si", "Si", "Si", "O", "O", "O", "O", "O", "O", "Si", "Si", "Si", "O", "O", "O", "Si", "Si", "Si", "O", "O", "O", "O", "O", "O", "O", "O", "O", "O", "O", "O", "Si", "Si", "Si", "O", "O", "O", "Si", "Si", "Si", "O", "O", "O", "O", "O", "O", "Si", "Si", "Si", "O", "O", "O", "Si", "Si", "Si", "O", "O", "O", "O", "O", "O", "O", "O", "O", "O", "O", "O", "Si", "Si", "Si", "O", "O", "O", "Si", "Si", "Si", "O", "O", "O", "O", "O", "O", "Si", "Si", "Si", "O", "O", "O", "Si", "Si", "Si", "O", "O", "O", "O", "O", "O", "Pt", "Pt", "Pt", "Pt", "Pt", "Pt", "Pt", "Pt", "Pt", "Pt", "Pt", "Pt", "Pt", "Pt", "Pt", "Pt", "Pt", "Pt", "Pt", "Pt", "Pt", "Pt", "Pt", "Pt", "Pt", "Pt", "Pt", "Pt", "Pt", "Pt", "Pt", "Pt", "Pt", "Pt", "Pt", "Pt", "Pt", "Pt", "Pt", "Pt", "Pt", "Pt", "Pt", "Pt", "Pt", "Pt", "Pt", "Pt", "Pt", "Pt", "Pt", "Pt", "Pt", "Pt", "Pt", "Pt", "Pt", "Pt", "Pt", "Pt"], "positions_angstrom": [[-5.527, -6.988, 5.5], [-5.527, -2.092, 5.5], [-5.527, -11.885, 5.5], [-7.74, -8.296, 6.55], [-7.74, -3.398, 6.55], [-7.74, -13.192, 6.55], [-0.417, -8.835, 7.697], [-0.417, -3.938, 7.697], [-0.417, -13.732, 7.697], [-0.844, -5.47, 7.425], [-0.844, -0.573, 7.425], [-0.844, -10.367, 7.425], [-4.929, -6.033, 6.72], [-4.929, -1.136, 6.72], [-4.929, -10.93, 6.72], [-5.401, -9.414, 6.678], [-5.401, -4.517, 6.678], [-5.401, -14.311, 6.678], [-5.673, -6.986, 7.857], [-5.673, -2.089, 7.857], [-5.673, -11.882, 7.857], [-6.161, -8.008, 6.639], [-6.161, -3.112, 6.639], [-6.161, -12.905, 6.639], [-1.748, -7.931, 7.692], [-1.748, -3.034, 7.692], [-1.748, -12.828, 7.692], [-2.122, -6.371, 7.845], [-2.122, -1.474, 7.845], [-2.122, -11.268, 7.845], [-3.333, -6.038, 6.838], [-3.333, -1.141, 6.838], [-3.333, -10.935, 6.838], [-7.99, -8.707, 9.103], [-7.99, -3.81, 9.103], [-7.99, -13.604, 9.103], [-2.543, -6.062, 9.364], [-2.543, -1.165, 9.364], [-2.543, -10.959, 9.364], [-5.753, -8.778, 10.438], [-5.753, -3.881, 10.438], [-5.753, -13.674, 10.438], [-7.338, -9.053, 10.53], [-7.338, -4.156, 10.53], [-7.338, -13.95, 10.53], [-7.6, -5.707, 10.88], [-7.6, -0.81, 10.88], [-7.6, -10.604, 10.88], [-2.906, -5.927, 10.928], [-2.906, -1.03, 10.928], [-2.906, -10.824, 10.928], [-3.278, -9.28, 11.217], [-3.278, -4.384, 11.217], [-3.278, -14.177, 11.217], [-4.184, -6.834, 11.312], [-4.184, -1.937, 11.312], [-4.184, -11.731, 11.312], [-4.594, -8.385, 11.488], [-4.594, -3.488, 11.488], [-4.594, -13.282, 11.488], [-8.035, -8.143, 11.67], [-8.035, -3.246, 11.67], [-8.035, -13.04, 11.67], [-0.061, -6.602, 11.965], [-0.061, -1.706, 11.965], [-0.061, -11.499, 11.965], [-1.648, -6.356, 11.833], [-1.648, -1.459, 11.833], [-1.648, -11.253, 11.833], [-5.128, -8.645, 12.998], [-5.118, -3.756, 12.999], [-5.144, -13.538, 12.991], [-7.966, -6.213, 13.472], [-7.974, -1.321, 13.475], [-7.965, -11.112, 13.472], [-3.087, -8.796, 14.662], [-3.092, -3.891, 14.693], [-3.086, -13.687, 14.619], [-4.672, -9.029, 14.489], [-4.672, -4.137, 14.493], [-4.673, -13.927, 14.474], [-5.011, -5.685, 14.803], [-5.012, -0.787, 14.774], [-5.018, -10.577, 14.796], [-0.168, -5.939, 14.965], [-0.169, -1.041, 14.971], [-0.168, -10.838, 14.965], [-0.564, -9.288, 15.168], [-0.566, -4.389, 15.168], [-0.572, -14.182, 15.166], [-1.471, -6.832, 15.308], [-1.467, -1.935, 15.335], [-1.475, -11.728, 15.306], [-1.832, -8.38, 15.573], [-1.828, -3.485, 15.596], [-1.846, -13.277, 15.553], [-5.474, -8.139, 15.577], [-5.494, -3.245, 15.561], [-5.465, -13.038, 15.57], [-5.738, -6.589, 15.925], [-5.732, -1.689, 15.901], [-5.737, -11.489, 15.917], [-7.318, -6.307, 15.996], [-7.309, -1.399, 15.992], [-7.319, -11.212, 15.996], [-2.179, -8.541, 17.147], [-2.152, -3.661, 17.175], [-2.231, -13.447, 17.116], [-5.133, -6.248, 17.382], [-5.088, -1.356, 17.341], [-5.129, -11.148, 17.373], [-1.493, -8.52, 19.711], [-1.496, -3.644, 19.753], [-1.475, -13.392, 19.653], [-2.66, -8.849, 18.642], [-2.658, -3.956, 18.667], [-2.672, -13.741, 18.626], [-3.056, -5.507, 18.837], [-3.032, -0.607, 18.816], [-3.029, -10.408, 18.804], [-6.97, -5.662, 19.986], [-6.973, -0.727, 19.857], [-6.955, -10.53, 19.794], [-7.432, -9.369, 18.717], [-7.518, -4.658, 18.789], [-7.536, -14.483, 18.609], [-7.747, -7.048, 20.128], [-7.727, -2.138, 19.934], [-7.686, -11.927, 19.564], [-8.247, -8.541, 19.893], [-8.243, -3.636, 19.87], [-8.216, -13.423, 19.68], [-3.95, -7.951, 19.029], [-3.943, -3.043, 19.03], [-3.956, -12.842, 19.033], [-4.38, -6.417, 18.783], [-4.361, -1.509, 18.756], [-4.362, -11.306, 18.77], [-5.395, -5.926, 19.962], [-5.394, -0.991, 19.901], [-5.377, -10.772, 19.93], [-7.674, -9.648, 21.024], [-7.589, -4.577, 21.107], [-7.562, -14.299, 20.946], [-10.709, -10.298, 23.39], [-10.69, -7.362, 23.401], [-10.728, -4.424, 23.377], [-10.685, -1.5, 23.407], [-10.695, -13.238, 23.39], [-7.93, -10.37, 23.284], [-7.914, -7.344, 23.426], [-7.966, -4.313, 23.282], [-7.906, -1.497, 23.406], [-7.913, -13.222, 23.346], [-13.448, -10.309, 23.39], [-13.472, -7.351, 23.412], [-13.456, -4.421, 23.407], [-13.458, -1.49, 23.397], [-13.446, -13.232, 23.406], [-12.064, -11.774, 25.232], [-12.075, -8.837, 25.225], [-12.071, -5.896, 25.23], [-12.069, -2.958, 25.233], [-12.067, -0.022, 25.224], [-9.258, -11.761, 25.189], [-9.289, -8.844, 25.213], [-9.288, -5.877, 25.209], [-9.271, -2.996, 25.212], [-9.292, -0.018, 25.217], [-6.524, -11.765, 25.209], [-6.526, -8.848, 25.207], [-6.529, -5.877, 25.217], [-6.515, -2.964, 25.225], [-6.515, -0.015, 25.217], [-10.676, -10.306, 27.091], [-10.676, -7.368, 27.091], [-10.676, -4.43, 27.091], [-10.676, -1.491, 27.091], [-10.676, -13.244, 27.091], [-7.898, -10.306, 27.091], [-7.898, -7.368, 27.091], [-7.898, -4.43, 27.091], [-7.898, -1.491, 27.091], [-7.898, -13.244, 27.091], [-13.455, -10.306, 27.091], [-13.455, -7.368, 27.091], [-13.455, -4.43, 27.091], [-13.455, -1.491, 27.091], [-13.455, -13.244, 27.091], [-12.066, -11.775, 29.054], [-12.066, -8.837, 29.054], [-12.066, -5.899, 29.054], [-12.066, -2.96, 29.054], [-12.066, -0.022, 29.054], [-9.287, -11.775, 29.054], [-9.287, -8.837, 29.054], [-9.287, -5.899, 29.054], [-9.287, -2.96, 29.054], [-9.287, -0.022, 29.054], [-6.508, -11.775, 29.054], [-6.508, -8.837, 29.054], [-6.508, -5.899, 29.054], [-6.508, -2.96, 29.054], [-6.508, -0.022, 29.054]]}, "structure_relaxed_by_DFT": {"cell_angstrom": [[-8.336, 0.0, 0.0], [0.0, -14.691, 0.0], [0.0, 0.0, 34.554]], "elements": ["O", "O", "O", "O", "O", "O", "Si", "Si", "Si", "O", "O", "O", "Si", "Si", "Si", "O", "O", "O", "O", "O", "O", "Si", "Si", "Si", "O", "O", "O", "Si", "Si", "Si", "O", "O", "O", "O", "O", "O", "O", "O", "O", "O", "O", "O", "Si", "Si", "Si", "O", "O", "O", "Si", "Si", "Si", "O", "O", "O", "O", "O", "O", "Si", "Si", "Si", "O", "O", "O", "Si", "Si", "Si", "O", "O", "O", "O", "O", "O", "O", "O", "O", "O", "O", "O", "Si", "Si", "Si", "O", "O", "O", "Si", "Si", "Si", "O", "O", "O", "O", "O", "O", "Si", "Si", "Si", "O", "O", "O", "Si", "Si", "Si", "O", "O", "O", "O", "O", "O", "O", "O", "O", "O", "O", "O", "Si", "Si", "Si", "O", "O", "O", "Si", "Si", "Si", "O", "O", "O", "O", "O", "O", "Si", "Si", "Si", "O", "O", "O", "Si", "Si", "Si", "O", "O", "O", "O", "O", "O", "Pt", "Pt", "Pt", "Pt", "Pt", "Pt", "Pt", "Pt", "Pt", "Pt", "Pt", "Pt", "Pt", "Pt", "Pt", "Pt", "Pt", "Pt", "Pt", "Pt", "Pt", "Pt", "Pt", "Pt", "Pt", "Pt", "Pt", "Pt", "Pt", "Pt", "Pt", "Pt", "Pt", "Pt", "Pt", "Pt", "Pt", "Pt", "Pt", "Pt", "Pt", "Pt", "Pt", "Pt", "Pt", "Pt", "Pt", "Pt", "Pt", "Pt", "Pt", "Pt", "Pt", "Pt", "Pt", "Pt", "Pt", "Pt", "Pt", "Pt"], "positions_angstrom": [[-5.527, -6.988, 5.5], [-5.527, -2.092, 5.5], [-5.527, -11.885, 5.5], [-7.74, -8.296, 6.55], [-7.74, -3.398, 6.55], [-7.74, -13.192, 6.55], [-0.417, -8.835, 7.697], [-0.417, -3.938, 7.697], [-0.417, -13.732, 7.697], [-0.844, -5.47, 7.425], [-0.844, -0.573, 7.425], [-0.844, -10.367, 7.425], [-4.929, -6.033, 6.72], [-4.929, -1.136, 6.72], [-4.929, -10.93, 6.72], [-5.401, -9.414, 6.678], [-5.401, -4.517, 6.678], [-5.401, -14.311, 6.678], [-5.673, -6.986, 7.857], [-5.673, -2.089, 7.857], [-5.673, -11.882, 7.857], [-6.161, -8.008, 6.639], [-6.161, -3.112, 6.639], [-6.161, -12.905, 6.639], [-1.748, -7.931, 7.692], [-1.748, -3.034, 7.692], [-1.748, -12.828, 7.692], [-2.122, -6.371, 7.845], [-2.122, -1.474, 7.845], [-2.122, -11.268, 7.845], [-3.333, -6.038, 6.838], [-3.333, -1.141, 6.838], [-3.333, -10.935, 6.838], [-7.99, -8.707, 9.103], [-7.99, -3.81, 9.103], [-7.99, -13.604, 9.103], [-2.543, -6.062, 9.364], [-2.543, -1.165, 9.364], [-2.543, -10.959, 9.364], [-5.753, -8.778, 10.438], [-5.753, -3.881, 10.438], [-5.753, -13.674, 10.438], [-7.338, -9.053, 10.53], [-7.338, -4.156, 10.53], [-7.338, -13.95, 10.53], [-7.6, -5.707, 10.88], [-7.6, -0.81, 10.88], [-7.6, -10.604, 10.88], [-2.906, -5.927, 10.928], [-2.906, -1.03, 10.928], [-2.906, -10.824, 10.928], [-3.278, -9.28, 11.217], [-3.278, -4.384, 11.217], [-3.278, -14.177, 11.217], [-4.184, -6.834, 11.312], [-4.184, -1.937, 11.312], [-4.184, -11.731, 11.312], [-4.594, -8.385, 11.488], [-4.594, -3.488, 11.488], [-4.594, -13.282, 11.488], [-8.035, -8.143, 11.67], [-8.035, -3.246, 11.67], [-8.035, -13.04, 11.67], [-0.061, -6.602, 11.965], [-0.061, -1.706, 11.965], [-0.061, -11.499, 11.965], [-1.648, -6.356, 11.833], [-1.648, -1.459, 11.833], [-1.648, -11.253, 11.833], [-5.14, -8.649, 12.989], [-5.133, -3.759, 12.99], [-5.154, -13.545, 12.983], [-7.962, -6.213, 13.467], [-7.967, -1.322, 13.47], [-7.964, -11.112, 13.468], [-3.081, -8.795, 14.615], [-3.083, -3.891, 14.638], [-3.08, -13.682, 14.578], [-4.67, -9.037, 14.481], [-4.669, -4.141, 14.486], [-4.67, -13.932, 14.47], [-5.007, -5.691, 14.792], [-5.004, -0.792, 14.768], [-5.011, -10.587, 14.779], [-0.164, -5.945, 14.968], [-0.163, -1.047, 14.971], [-0.165, -10.842, 14.968], [-0.567, -9.292, 15.161], [-0.567, -4.394, 15.162], [-0.572, -14.187, 15.151], [-1.469, -6.839, 15.298], [-1.463, -1.943, 15.321], [-1.47, -11.736, 15.303], [-1.842, -8.388, 15.561], [-1.838, -3.492, 15.578], [-1.851, -13.286, 15.543], [-5.464, -8.146, 15.569], [-5.476, -3.247, 15.56], [-5.457, -13.043, 15.564], [-5.727, -6.596, 15.926], [-5.72, -1.691, 15.909], [-5.724, -11.491, 15.916], [-7.31, -6.317, 15.988], [-7.301, -1.408, 15.984], [-7.308, -11.214, 15.987], [-2.231, -8.556, 17.114], [-2.207, -3.673, 17.137], [-2.271, -13.473, 17.085], [-5.11, -6.257, 17.37], [-5.074, -1.355, 17.34], [-5.104, -11.146, 17.357], [-1.474, -8.506, 19.651], [-1.482, -3.616, 19.684], [-1.462, -13.37, 19.598], [-2.67, -8.858, 18.634], [-2.672, -3.963, 18.653], [-2.678, -13.752, 18.618], [-3.038, -5.523, 18.816], [-3.017, -0.624, 18.807], [-3.016, -10.424, 18.789], [-6.968, -5.629, 19.934], [-6.968, -0.702, 19.832], [-6.95, -10.507, 19.779], [-7.412, -9.359, 18.675], [-7.502, -4.635, 18.716], [-7.502, -14.442, 18.575], [-7.744, -7.018, 20.028], [-7.721, -2.114, 19.824], [-7.68, -11.903, 19.531], [-8.23, -8.522, 19.849], [-8.227, -3.616, 19.802], [-8.202, -13.401, 19.656], [-3.961, -7.964, 19.024], [-3.961, -3.059, 19.02], [-3.966, -12.858, 19.016], [-4.372, -6.424, 18.789], [-4.358, -1.515, 18.77], [-4.357, -11.313, 18.774], [-5.392, -5.9, 19.937], [-5.389, -0.972, 19.894], [-5.374, -10.764, 19.914], [-7.675, -9.616, 20.986], [-7.594, -4.548, 21.039], [-7.58, -14.293, 20.915], [-10.693, -10.308, 23.346], [-10.672, -7.365, 23.352], [-10.699, -4.422, 23.344], [-10.671, -1.495, 23.35], [-10.679, -13.238, 23.338], [-7.927, -10.388, 23.291], [-7.903, -7.336, 23.396], [-7.935, -4.368, 23.294], [-7.899, -1.53, 23.381], [-7.902, -13.193, 23.333], [-13.445, -10.318, 23.359], [-13.464, -7.359, 23.358], [-13.433, -4.42, 23.37], [-13.457, -1.5, 23.352], [-13.442, -13.231, 23.354], [-12.055, -11.777, 25.179], [-12.064, -8.835, 25.171], [-12.059, -5.9, 25.177], [-12.058, -2.951, 25.181], [-12.06, -0.02, 25.165], [-9.268, -11.764, 25.168], [-9.283, -8.847, 25.162], [-9.286, -5.874, 25.174], [-9.283, -2.98, 25.185], [-9.283, -0.014, 25.162], [-6.503, -11.77, 25.183], [-6.514, -8.85, 25.158], [-6.506, -5.878, 25.175], [-6.502, -2.967, 25.186], [-6.507, -0.015, 25.159], [-10.669, -10.304, 27.0], [-10.669, -7.366, 27.0], [-10.669, -4.428, 27.0], [-10.669, -1.489, 27.0], [-10.669, -13.242, 27.0], [-7.891, -10.304, 27.0], [-7.891, -7.366, 27.0], [-7.891, -4.428, 27.0], [-7.891, -1.489, 27.0], [-7.891, -13.242, 27.0], [-13.448, -10.304, 27.0], [-13.448, -7.366, 27.0], [-13.448, -4.428, 27.0], [-13.448, -1.489, 27.0], [-13.448, -13.242, 27.0], [-12.059, -11.773, 28.963], [-12.059, -8.835, 28.963], [-12.059, -5.897, 28.963], [-12.059, -2.958, 28.963], [-12.059, -0.02, 28.963], [-9.28, -11.773, 28.963], [-9.28, -8.835, 28.963], [-9.28, -5.897, 28.963], [-9.28, -2.958, 28.963], [-9.28, -0.02, 28.963], [-6.501, -11.773, 28.963], [-6.501, -8.835, 28.963], [-6.501, -5.897, 28.963], [-6.501, -2.958, 28.963], [-6.501, -0.02, 28.963]]}, "notes_on_the_results": {"warnings": ["The face's reconstructions come from short searches, so the film or the bare face may prefer yet another.", "To fit the cell, the film's area is enlarged by over 5%. The metal's surface energy is that strained film's. The comparison with measurements used unstrained ones, so it doesn't test this one."], "why_null": "Values of work_of_adhesion_J_per_m2, work_to_part_J_per_m2, work_to_part_before_sides_relax_J_per_m2, work_to_part_by_PET_MAD_J_per_m2, given_back_as_sides_relax_J_per_m2, contact_angle_degrees, first_layer_above_highest_ceramic_atom_angstrom, first_layer_to_nearest_ceramic_atom, electron_barrier_with_HSE06_edges_eV and barrier_range_over_the_middle_atoms_eV that aren't known to be sound are left out."}, "run_times": ["search of a film's placings with PET-MAD (204 atoms): 136 s on 16 vCPUs (AMD EPYC).", "r²SCAN+rVV10 relaxation of a slab, 5 runs (60 to 204 atoms): 57 to 638 s each on 16 vCPUs (AMD EPYC).", "r²SCAN+rVV10 single point of a bare slab, 2 runs (144 atoms): 82 to 89 s each on 16 vCPUs (Intel Xeon).", "r²SCAN+rVV10 single point of a bare film in the DFT code, 2 runs (60 atoms): 92 to 149 s each on 16 vCPUs (AMD EPYC, Intel Xeon).", "r²SCAN+rVV10 single point of a joined cell, 2 runs (204 atoms): 72 s each on 32 vCPUs (AMD EPYC).", "r²SCAN+rVV10 single point of a crystal (12 atoms): 11 s on 16 vCPUs (Intel Xeon).", "HSE06 single point of a crystal (12 atoms): 13 s on 16 vCPUs (AMD EPYC).", "search of a film's placings with PET-MAD (204 atoms): 165 s on 16 vCPUs (AMD EPYC).", "r²SCAN+rVV10 relaxation of a joined cell (204 atoms): 266 s on 32 vCPUs (AMD EPYC).", "r²SCAN+rVV10 relaxation of a bare slab, 2 runs (144 atoms): 164 to 199 s each on 16 vCPUs (AMD EPYC).", "r²SCAN+rVV10 relaxation of a bare film in the DFT code, 2 runs (60 atoms): 192 to 626 s each on 16 vCPUs (AMD EPYC, Intel Xeon).", "r²SCAN+rVV10 relaxation of a metal's crystal and slab, 2 runs (8 atoms): 18 to 36 s each on 16 vCPUs (AMD EPYC)."]}